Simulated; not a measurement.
{"formula": "Pd3CuGe2", "space_group": "Ibam", "property": "optical response and colour of a metal", "method": {"name": "r²SCAN", "program": "dft", "known_error": "In our tests on 21 metals, its reflectance near 633 nm missed the measured one by 4 percentage points in the median, but by 19 to 28 in copper, TiN and AuAl₂, and in an earlier test by 38 in VN."}, "notes": ["The spectrum is that of independent particles, without local fields or spin–orbit coupling. The free electrons' damping isn't calculated, but taken as 0.1 eV. The transitions between bands are smeared by 0.1 eV, and their lifetimes, which would smooth peaks and dips, are left out.", "A reflectance is a flat surface's at normal incidence, and the colour is that of its mirror reflection in daylight. They and ε are means over polarisations. The film is free-standing and has that mean ε, and the sunlight is AM1.5G. The sphere is far smaller than the wavelength, and a value for a range is a mean over photon energy.", "The lowest plasmon is taken as the first energy at which ε₁ rises through zero with an ε₂ under 2, or under 5 if that zero is sharp. The strongest peak of energy loss can lie far higher. Over 8 eV ε₁ often grazes zero, so the plasmon can be many eV wide, and another zero could have counted. Its energy hasn't been tested against measurement."], "structure": {"cell": {"a": 5.162, "b": 12.833, "c": 5.406}, "sites": [["Pd", "4a", 0, 0, 0.25], ["Pd", "8j", 0.2372, 0.3221, 0], ["Cu", "4b", 0.5, 0, 0.25], ["Ge", "8j", 0.2486, 0.1328, 0]], "relaxed_in": "r²SCAN", "starting_structure": "a calculated one from the Alexandria database"}, "values": {"unscreened_plasma_energy_of_free_electrons_eV": 5.16, "least_unscreened_plasma_energy_over_polarisations_eV": 4.53, "polarisation_of_plasmon_and_onset": "along c", "lowest_plasmon_eV": 16.36, "interband_onset_eV": null, "reflectance_percent": {"450 nm": 48, "550 nm": 52, "633 nm": 59, "650 nm": 59}, "permittivity_at_633_nm": {"ε1": -6.1, "ε2": 17}, "interband_ε2": {"0.5 eV": 49, "0.75 eV": 43, "1 eV": 29, "1.25 eV": 23, "1.5 eV": 22, "2 eV": 16, "3 eV": 13, "5 eV": 7.2}, "plasmonic_quality_−ε1/ε2_at_633_nm": 0.37, "colour_CIELAB": {"L*": 78, "a*": 4, "b*": 4, "C*": 6}, "sunlight_absorbed_by_an_opaque_piece_percent": 38, "daylight_through_a_10_nm_film_percent": 30, "width_of_hyperbolic_range_eV": 0.0, "absorption_of_a_small_sphere_in_water_um2_per_um3": {"400 to 700 nm": 19, "700 to 1350 nm": 5.5}, "mean_interband_ε2_from_800_to_2500_nm": 32}, "ground_state": {"method": "r²SCAN", "program": "dft", "energy_above_hull_meV_per_atom": 83, "magnetic_order": "none"}, "notes_on_the_results": {"notes": ["The free electrons' plasma energy is 5.16 eV (4.5 along a, 5.2 along b and 5.7 along c). The plasmon is given for light polarised along c, where the crystal conducts best. That polarisation's ε₁ first rises through zero at 2.51 eV, but with an ε₂ of 12 that is too damped to count as a plasmon. The lowest zero that is sharp, or has little loss, is the plasmon at 16.36 eV.", "For light polarised along c, the ε₂ of the transitions between bands is already over 1 at 0.3 eV, the lowest energy that is looked at, so no onset is given. A clear window, in which it stays under 1 just above the plasmon, is looked for only where the plasmon lies under 5 eV.", "At 633 nm, depending on the polarisation, it reflects 58% along a, 64% along b and 54% along c, a contrast of 10 points.", "The absorption of a small sphere of it in water has no strong, clear peak between 0.5 and 5 eV, but rises to 63 μm² per μm³ by 5 eV. The sphere's plasmon needs ε₁ near −3.5 and a small ε₂.", "From 5.08 eV to 5.69 eV, ε₁ is negative for one polarisation and positive for another, and that is the widest of several such stretches. But to count as hyperbolic it has to be larger in size than ε₂ in both, and no such range is 0.05 eV wide. Within that stretch it comes nearest at 5.44 eV, where ε is −1.9 + 7.1i along a, 0.51 + 7.0i along b and −1.5 + 7.1i along c."]}, "run_times": {"this_property": ["r²SCAN single point with independent-particle optics (12 atoms, 320 k-points, 160-point k-mesh for the optics, 188 bands, k·p interpolation between the k-points): 3.5 min on 4 vCPUs (Intel Xeon)."]}}